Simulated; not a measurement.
{"step": "SiICH3* → CH3* + SiI*", "face": "ZrSi₂(021)", "about": "Part of a network of reactions for the thermal atomic layer deposition of ZrSi2 on itself. The slab was cut from the crystal at rev-vdW-DF2's lattice (a = 3.698, b = 14.789, c = 3.674 Å), and is 8.9 Å thick, with its lowest 56% of atoms held and Si outermost. In rev-vdW-DF2 it had the lowest surface energy, by only 2.8%, of 36 endings of 9 low-index faces that aren't polar, each in its smallest cell, at chemical potentials midway between those of the film's equilibria with its two neighbouring solids. In rev-vdW-DF2's tests of this slab with Cl, CO and an adatom, a finer k-mesh than the energies' moved an energy of adsorption by up to 0.02 eV (1.3%), a wider cell (where the site was the same) by 0.03 eV (2.3%), and more held layers by 0.10 eV (7.1%), where the percentages are of those energies' mean size. By rev-vdW-DF2's static energies this ending would take up more Si even at the film's Si-poor limit, so a lone fragment here binds to a face that would probably be partly covered.", "method": "Plane-wave PAW DFT in our DFT code. rev-vdW-DF2 made the structures and vibrations, from starts that learned potentials proposed, and r²SCAN+rVV10, optB88-vdW and RPBE are single points on those structures. optB88-vdW is close kin to rev-vdW-DF2, so their agreement shows little, and RPBE has no dispersion, so it binds large fragments too weakly. A star marks what is adsorbed. Each fragment is alone in its cell on a clean face, where a film that grows is crowded and rough. Energies are electronic, with no zero-point energy unless they say so. The slab is Zr18Si36, with its lowest 30 atoms held, in a cell of 0.92 nm² by 25 Å, with a dipole correction. Its k-mesh is 2×2 shifted for structures and 3×3 for energies, which are extrapolated from a Gaussian smearing of 0.2 eV. Each energy had a search for lower electronic states. rev-vdW-DF2's also tested for a magnet, and the other methods have spin only where it found one. Wavenumbers are with the slab held still, so by the reduced mass the stretch of a bond to one of its atoms is too low, by up to about half where that atom is much the lighter. Reactants and products are each at their lowest found, and apart, from runs that aren't among those timed here. Atoms count as bonded within 1.22 times the sum of their covalent radii plus 0.1 Å, and hollows of different stacking aren't told apart.", "search": "The learned potential PET-MAD began 18 scans and 40 guesses with the bonds half made, and refined the lowest, which it also tried at 24 other places. Another learned potential climbed from 32 copies of the lowest tops. DFT tried 3 of the lowest paths, and a lower one may exist. Moves between sites and conformers are taken to be faster than the step. One calculator jumped between all these structures, which is the likely cause of any warning on its trajectory's energy.", "known_errors": ["Against 15 barriers of small molecules on Ru, Rh, Ir and NiAl, derived from measurements (three are those of functionals that match molecular beams, one of them RPBE), the mean absolute error was 0.41 eV (46% of the mean size) in rev-vdW-DF2, 0.50 (55%) in r²SCAN+rVV10, 0.35 (39%) in optB88-vdW and 0.16 (18%) in RPBE. On average rev-vdW-DF2 put the 7 from the gas 0.56 eV (77%) too low, the 5 splittings on the surface 0.29 eV (31%) too low and the 3 recombinations 0.28 eV (22%) too high. In rev-vdW-DF2, 29 differences between them of over 0.2 eV (0.87 on average) were 58% off, and 86% had the right sign. So rev-vdW-DF2 missed our pass mark (0.2 eV and 25%, with differences under 50% off and 85% right in sign). RPBE met it. Trends between faces are barely tested. No measured case had a halogen, a precursor or a large ligand, or was on Mo or a silicide.", "A random 162 steps were searched again on PET-MAD alone, about three times as hard and from another seed. In rev-vdW-DF2 its top was over 0.1 eV lower (about 14% of a typical barrier) in 24, and that much higher in 11. Only 10 of the lower ones were converged saddles that lead to the products, and those were at most 0.5 eV lower.", "As a test of the program alone, VASP made r²SCAN+rVV10 single points on the same structures for 1099 steps of smaller fragments without spin. Its barriers differed from our DFT code's by a mean 0.004 eV (0.6% of their mean size), and by at most 0.03."], "outcome": "The top is a saddle that was converged on DFT's forces, with a negative curvature along its mode. DFT relaxations from its two sides gave the structures before and after it. Those could stop at 0.05 eV/Å, so either may be a shelf and no true minimum.", "top_above_the_reactants_eV": {"rev-vdW-DF2": 1.35, "r²SCAN+rVV10": 1.45, "optB88-vdW": 1.39, "RPBE": 1.38, "range": "0.10 eV, 7% of their mean size (0.10 eV without RPBE)"}, "reaction_energy_eV": {"rev-vdW-DF2": -0.57, "r²SCAN+rVV10": -0.63, "optB88-vdW": -0.49, "RPBE": -0.55, "range": "0.14 eV, 25% of their mean size (0.14 eV without RPBE)", "signs": "agree"}, "rates": {"about": "By transition-state theory, at kT/h over the highest in free energy of the top and the two sides, with no tunnelling, diffusion or count of equivalent paths. Where two fragments meet, a constant is per site, and is to be multiplied by both coverages. The adsorbate's atoms vibrate harmonically on a rigid slab, with imaginary modes and those under 50 cm⁻¹ raised to that, which understates the entropy of what is loosely bound.", "°C": [200, 300, 400], "forward": {"rev-vdW-DF2_zero_point_change_to_the_top_eV": -0.04, "rev-vdW-DF2_prefactor_over_the_top_at_300_°C_per_s": "2.0e+12", "log10_rate_constant_per_s": {"rev-vdW-DF2": [-1.7, 0.8, 2.5], "r²SCAN+rVV10": [-2.7, -0.1, 1.8], "optB88-vdW": [-2.1, 0.4, 2.2], "RPBE": [-1.9, 0.6, 2.3], "range": [1.0, 0.9, 0.7], "range_without_RPBE": [1.0, 0.9, 0.7]}}, "backward": {"rev-vdW-DF2_zero_point_change_to_the_top_eV": -0.02, "rev-vdW-DF2_prefactor_over_the_top_at_300_°C_per_s": "4.3e+12", "log10_rate_constant_per_s": {"rev-vdW-DF2": [-7.6, -4.1, -1.6], "r²SCAN+rVV10": [-9.3, -5.4, -2.7], "optB88-vdW": [-7.2, -3.7, -1.2], "RPBE": [-7.7, -4.1, -1.6], "range": [2.1, 1.7, 1.5], "range_without_RPBE": [2.1, 1.7, 1.5]}}}, "in_rev-vdW-DF2": {"apart": {"SiICH3*": "Si to 2 Si and 1 Zr", "CH3*": "C to 1 Si and 1 Zr; H to 1 Zr", "SiI*": "Si to 3 Si and 2 Zr"}, "along_the_path": {"before": {"eV_against_the_top_on_the_structures_mesh": -1.32, "parting_C1–Si5_Å": 1.89, "bonded": "Si to 2 Si and 2 Zr; I to 1 Zr"}, "top": {"eV_against_the_top_on_the_structures_mesh": 0.0, "parting_C1–Si5_Å": 2.26, "bonded": "C to 1 Si; Si to 2 Si and 1 Zr"}, "after": {"eV_against_the_top_on_the_structures_mesh": -1.2, "parting_C1–Si5_Å": 3.09, "bonded": "C to 1 Si and 1 Zr; H to 1 Zr; Si to 2 Si and 2 Zr"}}, "at_the_top": {"bonds_to_the_slab_Å": {"C1–Si(s)": [2.15], "Si5–Si(s)": [2.36, 2.46], "Si5–Zr(s)": [2.64]}, "own_bonds_Å": {"C1–H2": 1.11, "C1–H3": 1.11, "C1–H4": 1.1, "C1–Si5": 2.26, "Si5–I6": 2.52}, "bader_charge_e": -0.53, "bader_charges_e": {"C1": -0.7, "H2": 0.07, "H3": 0.06, "H4": 0.05, "Si5": 0.41, "I6": -0.42}, "work_function_eV": {"clean": 4.95, "with_it": 4.72}, "d_band_centre_of_the_bonded_atoms_when_clean_eV": 1.29, "largest_move_of_a_slab_atom_Å": 0.16, "wavenumbers_cm-1": "222i 23 34 81 138 184 262 278 343 393 594 706 1188 1350 1367 2853 2920 3032", "structure_Å": "C1 0.00 0.00 1.59; H2 0.07 1.06 1.26; H3 0.88 -0.10 2.25; H4 -0.91 -0.15 2.18; Si5 0.64 -2.10 1.05; I6 0.30 -2.98 3.38; Si(s) -0.32 -0.44 -0.49; Zr(s) 0.22 -3.10 -1.35; Si(s) 2.79 -2.46 0.14"}}, "run_times": ["a search for a fragment's poses with the learned potential PET-MAD (60 atoms): 202 s on 16 vCPUs (Intel Xeon).", "a search for a step's saddles with the learned potential PET-MAD (60 atoms): 723 s on 16 vCPUs (AMD EPYC).", "rev-vdW-DF2 search for a saddle and its ends in our DFT code, with the learned potential PET-MAD choosing the steps (60 atoms): 342 s on 16 vCPUs (AMD EPYC).", "rev-vdW-DF2 relaxation of a slab in our DFT code (54 atoms): 18 s on 16 vCPUs (AMD EPYC).", "rev-vdW-DF2 single point on a slab in our DFT code, with a search for lower electronic states, 3 runs (54 to 60 atoms): 11 to 327 s each on 16 vCPUs (AMD EPYC, Intel Xeon).", "r²SCAN+rVV10 single point on a slab in our DFT code, with a search for lower electronic states, 2 runs (54 to 60 atoms): 105 to 109 s each on 16 vCPUs (Intel Xeon).", "optB88-vdW single point on a slab in our DFT code, with a search for lower electronic states, 2 runs (54 to 60 atoms): 32 to 50 s each on 16 vCPUs (AMD EPYC, Intel Xeon).", "RPBE single point on a slab in our DFT code, with a search for lower electronic states, 2 runs (54 to 60 atoms): 16 to 59 s each on 16 vCPUs (AMD EPYC, Intel Xeon).", "searches for saddles and their ends with a learned potential, and not DFT (60 atoms): 27 s on one shared H100.", "rev-vdW-DF2 force constants of an adsorbate by finite differences in our DFT code (60 atoms): 1,467 s on 16 vCPUs (Intel Xeon)."]}